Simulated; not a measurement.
{"formula": "Pd3Au3InAl2", "space_group": "P-62m", "property": "optical response and colour of a metal", "method": {"name": "r²SCAN", "program": "dft", "known_error": "In our tests on 21 metals, its reflectance near 633 nm missed the measured one by 4 percentage points in the median, but by 19 to 28 in copper, TiN and AuAl₂, and in an earlier test by 38 in VN."}, "notes": ["The spectrum is that of independent particles, without local fields or spin–orbit coupling. The free electrons' damping isn't calculated, but taken as 0.1 eV. The transitions between bands are smeared by 0.1 eV, and their lifetimes, which would smooth peaks and dips, are left out.", "A reflectance is a flat surface's at normal incidence, and the colour is that of its mirror reflection in daylight. They and ε are means over polarisations. The film is free-standing and has that mean ε, and the sunlight is AM1.5G. The sphere is far smaller than the wavelength, and a value for a range is a mean over photon energy.", "r²SCAN puts the filled d bands of Au too high, so any transitions from them begin too low, in a true metal by some tenths of an eV.", "The lowest plasmon is taken as the first energy at which ε₁ rises through zero with an ε₂ under 2, or under 5 if that zero is sharp."], "structure": {"cell": {"a": 7.368, "c": 3.133}, "sites": [["Pd", "3f", 0.3748, 0, 0], ["Au", "3g", 0.6896, 0, 0.5], ["In", "1a", 0, 0, 0], ["Al", "2d", "1/3", "2/3", 0.5]], "relaxed_in": "r²SCAN", "starting_structure": "a calculated one from the Alexandria database"}, "values": {"unscreened_plasma_energy_of_free_electrons_eV": 5.5, "least_unscreened_plasma_energy_over_polarisations_eV": 5.33, "polarisation_of_plasmon_and_onset": "none, as they are those of the mean ε", "lowest_plasmon_eV": null, "interband_onset_eV": null, "reflectance_percent": {"450 nm": 52, "550 nm": 60, "633 nm": 65, "650 nm": 66}, "permittivity_at_633_nm": {"ε1": -8.3, "ε2": 18}, "interband_ε2": {"0.5 eV": 32, "0.75 eV": 51, "1 eV": 43, "1.25 eV": 25, "1.5 eV": 23, "2 eV": 17, "3 eV": 9.9, "5 eV": 6.7}, "plasmonic_quality_−ε1/ε2_at_633_nm": 0.46, "colour_CIELAB": {"L*": 82, "a*": 1, "b*": 8, "C*": 8}, "sunlight_absorbed_by_an_opaque_piece_percent": 35, "daylight_through_a_10_nm_film_percent": 28, "width_of_hyperbolic_range_eV": 0.0, "absorption_of_a_small_sphere_in_water_um2_per_um3": {"400 to 700 nm": 21, "700 to 1350 nm": 4.7}, "mean_interband_ε2_from_800_to_2500_nm": 35}, "ground_state": {"method": "r²SCAN", "program": "dft", "energy_above_hull_meV_per_atom": 81, "magnetic_order": "none"}, "notes_on_the_results": {"notes": ["The free electrons' plasma energy is 5.50 eV (5.3 across c and 5.8 along c). The mean ε₁ first rises through zero at 11.25 eV, but with an ε₂ of 2.1 that is too damped to count as a plasmon. With such a loss a zero counts only if its width is under a fifth of its energy, and this one's width is 8.50 eV. The mean ε has no plasmon up to 24 eV.", "Up to 8 eV, the mean ε₂ of the transitions between bands has a local peak of 50 at 0.8 eV. It is already over 1 at 0.3 eV, the lowest energy that is looked at, so no onset is given.", "At 633 nm, depending on the polarisation, it reflects 68% across c and 60% along c, a contrast of 9 points by the unrounded values.", "The absorption of a small sphere of it in water has no strong, clear peak between 0.5 and 5 eV, but rises to 69 μm² per μm³ by 5 eV. The sphere's plasmon needs ε₁ near −3.5 and a small ε₂.", "From 1.19 eV to 1.90 eV, ε₁ is negative for one polarisation and positive for another, and that is the widest of several such stretches. But to count as hyperbolic it has to be larger in size than ε₂ in both, and no such range is 0.05 eV wide. Within that stretch it comes nearest at 1.36 eV, where ε is −24 + 29i across c and 7.4 + 17i along c."]}, "run_times": {"this_property": ["r²SCAN single point with independent-particle optics (9 atoms, 504 k-points, 127 bands, k·p interpolation between the k-points): 2.9 min on 4 vCPUs (Intel Xeon)."]}}